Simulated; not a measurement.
{"step": "cyclo[CCCH2CH2CHCCH2CH]* → CCH2CH2CHCCH2CHC*", "face": "Ir(211)", "about": "Part of a network of reactions for the thermal atomic layer deposition of Ir on itself. The slab was cut from the crystal at rev-vdW-DF2's lattice (a = 3.859 Å), and is 8.5 Å thick, with its lowest 50% of atoms held. It has (111) terraces three atoms wide, between (100) steps. In rev-vdW-DF2's tests of this slab with Cl, CO and an adatom, a finer k-mesh than the energies' moved an energy of adsorption by up to 0.008 eV (0.4%), a wider cell (where the site was the same) by 0.009 eV (0.5%), and more held layers by 0.02 eV (1.2%), where the percentages are of those energies' mean size.", "method": "Plane-wave PAW DFT in our DFT code. rev-vdW-DF2 made the structures and vibrations, from starts that learned potentials proposed, and r²SCAN+rVV10, optB88-vdW and RPBE are single points on those structures. optB88-vdW is close kin to rev-vdW-DF2, so their agreement shows little, and RPBE has no dispersion, so it binds large fragments too weakly. A star marks what is adsorbed. Each fragment is alone in its cell on a clean face, where a film that grows is crowded and rough. Energies are electronic, with no zero-point energy unless they say so. The slab is Ir72, with its lowest 36 atoms held, in a cell of 1.09 nm² by 25 Å, with a dipole correction. Its k-mesh is 2×2 shifted for structures and 3×3 shifted for energies, which are extrapolated from a Gaussian smearing of 0.2 eV. Each energy had a search for lower electronic states. rev-vdW-DF2's also tested for a magnet, and the other methods have spin only where it found one. Wavenumbers are with the slab held still, so by the reduced mass the stretch of a bond to one of its atoms is too low, by up to about half where that atom is much the lighter. Reactants and products are each at their lowest found, and apart, from runs that aren't among those timed here. Atoms count as bonded within 1.22 times the sum of their covalent radii plus 0.1 Å, and hollows of different stacking aren't told apart.", "search": "The learned potential PET-MAD began 18 scans and 40 guesses with the bonds half made, and refined the lowest, which it also tried at 24 other places. Another learned potential climbed from 32 copies of the lowest tops. DFT tried 2 of the lowest paths, and a lower one may exist. Moves between sites and conformers are taken to be faster than the step. One calculator jumped between all these structures, which is the likely cause of any warning on its trajectory's energy.", "known_errors": ["Against 15 barriers of small molecules on Ru, Rh, Ir and NiAl, derived from measurements (three are those of functionals that match molecular beams, one of them RPBE), the mean absolute error was 0.41 eV (46% of the mean size) in rev-vdW-DF2, 0.50 (55%) in r²SCAN+rVV10, 0.35 (39%) in optB88-vdW and 0.16 (18%) in RPBE. On average rev-vdW-DF2 put the 7 from the gas 0.56 eV (77%) too low, the 5 splittings on the surface 0.29 eV (31%) too low and the 3 recombinations 0.28 eV (22%) too high. In rev-vdW-DF2, 29 differences between them of over 0.2 eV (0.87 on average) were 58% off, and 86% had the right sign. So rev-vdW-DF2 missed our pass mark (0.2 eV and 25%, with differences under 50% off and 85% right in sign). RPBE met it. Trends between faces are barely tested. No measured case had a halogen, a precursor or a large ligand, or was on Mo or a silicide.", "A random 162 steps were searched again on PET-MAD alone, about three times as hard and from another seed. In rev-vdW-DF2 its top was over 0.1 eV lower (about 14% of a typical barrier) in 24, and that much higher in 11. Only 10 of the lower ones were converged saddles that lead to the products, and those were at most 0.5 eV lower.", "As a test of the program alone, VASP made r²SCAN+rVV10 single points on the same structures for 1099 steps of smaller fragments without spin. Its barriers differed from our DFT code's by a mean 0.004 eV (0.6% of their mean size), and by at most 0.03."], "outcome": "The top is a saddle that was converged on DFT's forces, with a negative curvature along its mode. DFT relaxations from its two sides gave the structures before and after it. Those could stop at 0.05 eV/Å, so either may be a shelf and no true minimum.", "top_above_the_reactants_eV": {"rev-vdW-DF2": 0.92, "r²SCAN+rVV10": 0.89, "optB88-vdW": 0.93, "RPBE": 0.87, "range": "0.06 eV, 7% of their mean size (0.04 eV without RPBE)"}, "reaction_energy_eV": {"rev-vdW-DF2": -0.14, "r²SCAN+rVV10": -0.28, "optB88-vdW": -0.09, "RPBE": -0.01, "range": "0.27 eV, 208% of their mean size (0.19 eV without RPBE)", "signs": "too near zero to tell"}, "rates": {"about": "By transition-state theory, at kT/h over the highest in free energy of the top and the two sides, with no tunnelling, diffusion or count of equivalent paths. Where two fragments meet, a constant is per site, and is to be multiplied by both coverages. The adsorbate's atoms vibrate harmonically on a rigid slab, with imaginary modes and those under 50 cm⁻¹ raised to that, which understates the entropy of what is loosely bound.", "°C": [200, 300, 400], "forward": {"rev-vdW-DF2_zero_point_change_to_the_top_eV": -0.06, "rev-vdW-DF2_prefactor_over_the_top_at_300_°C_per_s": "1.1e+13", "log10_rate_constant_per_s": {"rev-vdW-DF2": [3.9, 5.6, 6.7], "r²SCAN+rVV10": [4.2, 5.8, 6.9], "optB88-vdW": [3.8, 5.4, 6.6], "RPBE": [4.4, 6.0, 7.1], "range": [0.6, 0.6, 0.5], "range_without_RPBE": [0.4, 0.4, 0.3]}}, "backward": {"rev-vdW-DF2_zero_point_change_to_the_top_eV": -0.02, "rev-vdW-DF2_prefactor_over_the_top_at_300_°C_per_s": "8.4e+12", "log10_rate_constant_per_s": {"rev-vdW-DF2": [1.8, 3.8, 5.2], "r²SCAN+rVV10": [0.6, 2.8, 4.3], "optB88-vdW": [2.2, 4.1, 5.4], "RPBE": [3.7, 5.4, 6.5], "range": [3.1, 2.6, 2.2], "range_without_RPBE": [1.6, 1.3, 1.1]}}}, "in_rev-vdW-DF2": {"apart": {"cyclo[CCCH2CH2CHCCH2CH]*": "C to 2 Ir (×3); C to 1 Ir (×2)", "CCH2CH2CHCCH2CHC*": "C to 3 Ir (×2); C to 1 Ir (×2); C to 2 Ir"}, "along_the_path": {"before": {"eV_against_the_top_on_the_structures_mesh": -0.91, "parting_C1–C2_Å": 1.43, "bonded": "C to 2 Ir (×3); C to 1 Ir (×2)"}, "top": {"eV_against_the_top_on_the_structures_mesh": 0.0, "parting_C1–C2_Å": 1.93, "bonded": "C to 3 Ir; C to 2 Ir (×2); C to 1 Ir (×2)"}, "after": {"eV_against_the_top_on_the_structures_mesh": -0.77, "parting_C1–C2_Å": 2.79, "bonded": "C to 3 Ir; C to 2 Ir (×2); C to 1 Ir (×2)"}}, "at_the_top": {"bonds_to_the_slab_Å": {"C1–Ir(s)": [1.96, 2.16, 2.29], "C2–Ir(s)": [1.93, 2.01], "C9–Ir(s)": [2.17], "C11–Ir(s)": [2.01, 2.19], "C15–Ir(s)": [2.23]}, "own_bonds_Å": {"C2–C3": 1.5, "C3–C6": 1.55, "C6–C9": 1.53, "C9–C11": 1.44, "C11–C12": 1.53, "C1–C15": 1.43, "C12–C15": 1.52}, "bader_charge_e": -0.59, "bader_charges_e": {"C1": -0.34, "C2": -0.28, "C3": 0.06, "C6": 0.05, "C9": -0.07, "C11": -0.23, "C12": 0.05, "C15": -0.07}, "work_function_eV": {"clean": 5.53, "with_it": 4.42}, "d_band_centre_of_the_bonded_atoms_when_clean_eV": -2.05, "largest_move_of_a_slab_atom_Å": 0.42, "wavenumbers_cm-1": "526i 99 164 210 220 281 314 341 365 387 437 456 522 569 597 692 695 788 825 841 875 899 929 962 968 1026 1088 1108 1127 1138 1163 1218 1246 1246 1293 1316 1362 1404 1420 1431 2897 2920 2946 2968 2974 2990 3013 3027", "structure_Å": "C1 0.00 0.00 0.85; C2 1.76 0.44 1.51; C3 1.79 0.70 2.99; H4 0.96 0.17 3.48; H5 2.72 0.29 3.42; C6 1.72 2.24 3.20; H7 1.30 2.47 4.20; H8 2.74 2.64 3.18; C9 0.94 2.95 2.10; H10 1.27 3.97 1.89; C11 -0.40 2.60 1.73; C12 -1.22 1.50 2.42; H13 -2.25 1.87 2.56; H14 -0.82 1.27 3.42; C15 -1.23 0.27 1.54; H16 -1.87 -0.57 1.83; Ir(s) -1.62 0.71 -0.61; Ir(s) 0.51 -1.10 -0.70; Ir(s) 1.02 1.81 0.25; Ir(s) 2.94 -0.20 0.12; Ir(s) -1.27 3.34 0.07"}}, "run_times": ["a search for a fragment's poses with the learned potential PET-MAD (88 atoms): 737 s on 16 vCPUs (Intel Xeon).", "a search for a step's saddles with the learned potential PET-MAD (88 atoms): 866 s on 16 vCPUs (Intel Xeon).", "rev-vdW-DF2 search for a saddle and its ends in our DFT code, with the learned potential PET-MAD choosing the steps (88 atoms): 552 s on 16 vCPUs (AMD EPYC).", "rev-vdW-DF2 relaxation of a slab in our DFT code (72 atoms): 37 s on 16 vCPUs (AMD EPYC).", "rev-vdW-DF2 single point on a slab in our DFT code, with a search for lower electronic states, 3 runs (72 to 88 atoms): 23 to 352 s each on 16 vCPUs (AMD EPYC).", "r²SCAN+rVV10 single point on a slab in our DFT code, with a search for lower electronic states, 2 runs (72 to 88 atoms): 120 to 893 s each on 16 vCPUs (AMD EPYC, Intel Xeon).", "optB88-vdW single point on a slab in our DFT code, with a search for lower electronic states, 2 runs (72 to 88 atoms): 48 to 61 s each on 16 vCPUs (AMD EPYC).", "RPBE single point on a slab in our DFT code, with a search for lower electronic states, 2 runs (72 to 88 atoms): 37 to 74 s each on 16 vCPUs (AMD EPYC, Intel Xeon).", "searches for saddles and their ends with a learned potential, and not DFT (88 atoms): 16 s on one shared H100.", "rev-vdW-DF2 force constants of an adsorbate by finite differences in our DFT code, 3 runs (88 atoms): 974 to 3,116 s each on 16 vCPUs (Intel Xeon)."]}